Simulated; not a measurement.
{"step": "SiFI3* → SiFI2* + I*", "face": "CoSi₂(110)", "about": "Part of a network of reactions for the thermal atomic layer deposition of CoSi2 on itself. The slab was cut from the crystal at rev-vdW-DF2's lattice (a = 5.349 Å), and is 7.6 Å thick, with its lowest 60% of atoms held and Co and Si outermost. In rev-vdW-DF2 its surface energy is 16% above that of the lowest face that was tried, (111), at chemical potentials midway between those of the film's equilibria with its two neighbouring solids. In rev-vdW-DF2's tests of this slab with Cl, CO and an adatom, a finer k-mesh than the energies' moved an energy of adsorption by up to 0.03 eV (1.8%), a wider cell (where the site was the same) by 0.02 eV (1.3%), and more held layers by 0.03 eV (1.8%), where the percentages are of those energies' mean size.", "method": "Plane-wave PAW DFT in our DFT code. rev-vdW-DF2 made the structures and vibrations, from starts that learned potentials proposed, and r²SCAN+rVV10, optB88-vdW and RPBE are single points on those structures. optB88-vdW is close kin to rev-vdW-DF2, so their agreement shows little, and RPBE has no dispersion, so it binds large fragments too weakly. A star marks what is adsorbed. Each fragment is alone in its cell on a clean face, where a film that grows is crowded and rough. Energies are electronic, with no zero-point energy unless they say so. The slab is Co30Si60, with its lowest 54 atoms held, in a cell of 1.21 nm² by 27.5 Å, with a dipole correction. Its k-mesh is 2×2 shifted for structures and 3×3 shifted for energies, which are extrapolated from a Gaussian smearing of 0.2 eV. Each energy had a search for lower electronic states. rev-vdW-DF2's also tested for a magnet, and the other methods have spin only where it found one. Wavenumbers are with the slab held still, so by the reduced mass the stretch of a bond to one of its atoms is too low, by up to about half where that atom is much the lighter. Reactants and products are each at their lowest found, and apart, from runs that aren't among those timed here. For a metal complex that any cycle doses, a whole silane, H2, O2, O3 and N2O, that is only among the forms in which it lands from the gas. Free molecules and solids were relaxed in rev-vdW-DF2 too, in cells and meshes of their own, and each method has one cutoff for them and the slab. Atoms count as bonded within 1.22 times the sum of their covalent radii plus 0.1 Å, and hollows of different stacking aren't told apart.", "search": "The learned potential PET-MAD began 18 scans and 40 guesses with the bonds half made, and refined the lowest, which it also tried at 24 other places. Another learned potential climbed from 32 copies of the lowest tops. DFT tried 4 of the lowest paths, and a lower one may exist. Moves between sites and conformers are taken to be faster than the step. One calculator jumped between all these structures, which is the likely cause of any warning on its trajectory's energy.", "known_errors": ["Against 15 barriers of small molecules on Ru, Rh, Ir and NiAl, derived from measurements (three are those of functionals that match molecular beams, one of them RPBE), the mean absolute error was 0.41 eV (46% of the mean size) in rev-vdW-DF2, 0.50 (55%) in r²SCAN+rVV10, 0.35 (39%) in optB88-vdW and 0.16 (18%) in RPBE. On average rev-vdW-DF2 put the 7 from the gas 0.56 eV (77%) too low, the 5 splittings on the surface 0.29 eV (31%) too low and the 3 recombinations 0.28 eV (22%) too high. In rev-vdW-DF2, 29 differences between them of over 0.2 eV (0.87 on average) were 58% off, and 86% had the right sign. So rev-vdW-DF2 missed our pass mark (0.2 eV and 25%, with differences under 50% off and 85% right in sign). RPBE met it. Trends between faces are barely tested. No measured case had a halogen, a precursor or a large ligand, or was on Mo or a silicide.", "A random 162 steps were searched again on PET-MAD alone, about three times as hard and from another seed. In rev-vdW-DF2 its top was over 0.1 eV lower (about 14% of a typical barrier) in 24, and that much higher in 11. Only 10 of the lower ones were converged saddles that lead to the products, and those were at most 0.5 eV lower.", "As a test of the program alone, VASP made r²SCAN+rVV10 single points on the same structures for 1099 steps of smaller fragments without spin. Its barriers differed from our DFT code's by a mean 0.004 eV (0.6% of their mean size), and by at most 0.03."], "outcome": "The top is a saddle that was converged on DFT's forces, with a negative curvature along its mode. DFT relaxations from its two sides gave the structures before and after it. Those could stop at 0.05 eV/Å, so either may be a shelf and no true minimum.", "top_above_the_reactants_eV": {"rev-vdW-DF2": 0.14, "r²SCAN+rVV10": 0.32, "optB88-vdW": 0.15, "RPBE": 0.27, "range": "0.18 eV, 82% of their mean size (0.18 eV without RPBE)"}, "top_above_the_free_molecule_eV": {"rev-vdW-DF2": -0.9, "r²SCAN+rVV10": -0.83, "optB88-vdW": -0.95, "RPBE": 0.48, "range": "1.43 eV, 181% of their mean size (0.12 eV without RPBE)", "signs": "differ, but only by RPBE's"}, "reaction_energy_eV": {"rev-vdW-DF2": -1.51, "r²SCAN+rVV10": -1.71, "optB88-vdW": -1.39, "RPBE": -1.3, "range": "0.41 eV, 28% of their mean size (0.32 eV without RPBE)", "signs": "agree"}, "rates": {"about": "By transition-state theory, at kT/h over the highest in free energy of the top and the two sides, with no tunnelling, diffusion or count of equivalent paths. Where two fragments meet, a constant is per site, and is to be multiplied by both coverages. The adsorbate's atoms vibrate harmonically on a rigid slab, with imaginary modes and those under 50 cm⁻¹ raised to that, which understates the entropy of what is loosely bound.", "°C": [200, 300, 400], "forward": {"rev-vdW-DF2_zero_point_change_to_the_top_eV": -0.03, "rev-vdW-DF2_prefactor_over_the_top_at_300_°C_per_s": "1.2e+13", "log10_rate_constant_per_s": {"rev-vdW-DF2": [11.9, 12.1, 12.3], "r²SCAN+rVV10": [10.0, 10.5, 10.9], "optB88-vdW": [11.8, 12.0, 12.2], "RPBE": [10.5, 11.0, 11.3], "range": [1.9, 1.6, 1.4], "range_without_RPBE": [1.9, 1.6, 1.4]}}, "backward": {"rev-vdW-DF2_zero_point_change_to_the_top_eV": -0.02, "rev-vdW-DF2_prefactor_over_the_top_at_300_°C_per_s": "9.0e+12", "log10_rate_constant_per_s": {"rev-vdW-DF2": [-4.5, -1.4, 0.8], "r²SCAN+rVV10": [-8.5, -4.7, -2.1], "optB88-vdW": [-3.3, -0.4, 1.6], "RPBE": [-3.6, -0.7, 1.4], "range": [5.2, 4.3, 3.7], "range_without_RPBE": [5.2, 4.3, 3.7]}}, "from_the_gas": {"about": "Of an ideal gas that is trapped at every collision, and then either leaves or takes this step, on 15 sites a nm².", "collisions_per_site_and_s_at_10_Pa": [3900.0, 3500.0, 3300.0], "log10_chance_per_collision": {"rev-vdW-DF2": [0.0, 0.0, 0.0], "r²SCAN+rVV10": [0.0, 0.0, 0.0], "optB88-vdW": [0.0, 0.0, 0.0], "RPBE": [-9.7, -8.6, -7.9], "range": [9.7, 8.6, 7.9], "range_without_RPBE": [0.0, 0.0, 0.0]}}}, "in_rev-vdW-DF2": {"apart": {"SiFI3*": "I to 1 Co (×2)", "SiFI2*": "Si to 1 Co and 1 Si; I to 1 Co", "I*": "I to 1 Co and 1 Si"}, "along_the_path": {"before": {"eV_against_the_top_on_the_structures_mesh": -0.13, "parting_Si2–I3_Å": 2.45, "bonded": "I to 1 Co (×2)"}, "top": {"eV_against_the_top_on_the_structures_mesh": 0.0, "parting_Si2–I3_Å": 2.76, "bonded": "I to 1 Si; I to 1 Co (×2)"}, "after": {"eV_against_the_top_on_the_structures_mesh": -0.3, "parting_Si2–I3_Å": 3.54, "bonded": "I to 2 Si; I to 1 Co (×2)"}}, "at_the_top": {"bonds_to_the_slab_Å": {"I3–Si(s)": [2.82], "I4–Co(s)": [2.66], "I5–Co(s)": [2.67]}, "own_bonds_Å": {"F1–Si2": 1.62, "Si2–I3": 2.76, "Si2–I4": 2.61, "Si2–I5": 2.61}, "bader_charge_e": -0.2, "bader_charges_e": {"F1": -0.85, "Si2": 1.4, "I3": -0.23, "I4": -0.26, "I5": -0.26}, "work_function_eV": {"clean": 5.09, "with_it": 4.88}, "d_band_centre_of_the_bonded_atoms_when_clean_eV": -1.17, "largest_move_of_a_slab_atom_Å": 0.21, "wavenumbers_cm-1": "87i 13 29 35 41 55 65 67 77 84 114 130 280 299 805", "structure_Å": "F1 0.00 0.00 5.30; Si2 0.33 0.12 3.72; I3 2.64 0.95 2.47; I4 -1.52 1.67 2.71; I5 -0.12 -2.25 2.72; Si(s) 3.67 1.28 -0.13; Co(s) -0.96 1.66 0.11; Co(s) 0.31 -1.90 0.11"}}, "notes": ["SiFI3* is taken as it lands from the gas, with no full bond from its Si to the slab. A form with one may be much lower, and may be the one in which it lands on another face.", "In RPBE the reactant lies above the free molecule at this structure, so that method's rates here mean little."], "run_times": ["a search for a fragment's poses with the learned potential PET-MAD (95 atoms): 1,258 s on 16 vCPUs (Intel Xeon).", "a search for a step's saddles with the learned potential PET-MAD (95 atoms): 2,618 s on 16 vCPUs (AMD EPYC).", "rev-vdW-DF2 search for a saddle and its ends in our DFT code, with the learned potential PET-MAD choosing the steps, 2 runs (95 atoms): 813 to 1,242 s each on 16 vCPUs (AMD EPYC, Intel Xeon).", "rev-vdW-DF2 relaxation of a slab in our DFT code (90 atoms): 25 s on 16 vCPUs (AMD EPYC).", "rev-vdW-DF2 single point on a slab in our DFT code, with a search for lower electronic states, 3 runs (90 to 95 atoms): 54 to 814 s each on 16 vCPUs (Intel Xeon).", "r²SCAN+rVV10 single point on a slab in our DFT code, with a search for lower electronic states, 2 runs (90 to 95 atoms): 235 to 262 s each on 16 vCPUs (Intel Xeon).", "optB88-vdW single point on a slab in our DFT code, with a search for lower electronic states, 2 runs (90 to 95 atoms): 86 to 239 s each on 16 vCPUs (AMD EPYC, Intel Xeon).", "RPBE single point on a slab in our DFT code, with a search for lower electronic states, 2 runs (90 to 95 atoms): 55 to 65 s each on 16 vCPUs (AMD EPYC).", "searches for saddles and their ends with a learned potential, and not DFT (95 atoms): 29 s on one shared H100.", "rev-vdW-DF2 force constants of an adsorbate by finite differences in our DFT code (95 atoms): 548 s on 16 vCPUs (AMD EPYC)."]}